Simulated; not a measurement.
{"formula": "TaC", "space_group": "Fm-3m", "property": "the elastic constants, and the bulk, shear and Young's moduli", "method": {"name": "small strains, starting from the crystal as relaxed in PBE+D3", "program": "our DFT code", "run_in": "PBE+D3", "as_run": ["Our DFT code strained the relaxed crystal, in PBE+D3."], "in_general": "The cell is strained slightly along each independent direction, its atoms are relaxed, and the elastic constants are read from the stresses, in the ground state's own method and magnetic order. The moduli are Hill's means for a dense polycrystal at 0 K. They say how a perfect crystal gives at first, and nothing of when it yields or breaks. Our DFT code, VASP or ABINIT gives the forces and stresses, and our own scripts fit the constants to them. Outside our DFT code they also relax the atoms, and they correct VASP's stress for its cutoff."}, "notes": ["Our DFT code strained the relaxed crystal, in PBE+D3."], "values": {"bulk_modulus_in_GPa": 341, "shear_modulus_in_GPa": 232, "Young's_modulus_in_GPa": 568}, "structure": {"cell": {"a": 4.444}, "sites": [["Ta", "4a", 0, 0, 0], ["C", "4b", 0.5, 0.5, 0.5]], "relaxed_in": "PBE+D3", "starting_structure": "a measured one from the Crystallography Open Database"}, "notes_on_the_results": {"notes": ["Elastic constants in GPa (atoms relaxed under strains of about 2%): C₁₁ = 780, C₁₂ = 122, C₄₄ = 183.", "A polycrystal, by Hill's mean: bulk modulus 341 GPa, shear modulus 232 GPa, Young's modulus 568 GPa, Poisson's ratio 0.22."]}, "run_times": {"this_calculation": ["Our DFT code, PBE+D3 relaxation in a fixed cell for the elastic constants, 2 runs (2 atoms, 26×26×26 k-mesh, 1 step): 3 to 4 s each on 16 vCPUs."]}}